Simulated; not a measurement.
{"formula": "Cs4CaSn3Cl12", "space_group": "Im-3m", "property": "Bader charges", "method": {"name": "r²SCAN+rVV10, with Bader's analysis of the density", "program": "our DFT code", "known_error": "In our tests on over 100 crystals, our DFT code's and VASP's mean charges of an element differed by 0.01 e in the median, and by about 0.3 e at most, in perchlorates, where our DFT code's match a calculation with all the electrons."}, "notes": ["A Bader charge is not an oxidation state: in a salt it's usually smaller, and in an alloy it also counts how the atoms share the space.", "Our own script averages the atoms' charges, and gives any maximum of the density on a bond between two like atoms of a non-metal or metalloid to those atoms.", "The values leave out spin–orbit coupling.", "The remaining notes are on the crystal's structure and ground state.", "The gap of a halide in r²SCAN+rVV10 is typically 25 to 35% too narrow, by our tests.", "With spin–orbit coupling a gap in r²SCAN+rVV10 is usually too narrow, so it needn't be nearer the real one than the gap without."], "structure": {"cell": {"a": 10.986}, "sites": [["Cs", "8c", 0.25, 0.25, 0.25], ["Ca", "2a", 0, 0, 0], ["Sn", "6b", 0, 0.5, 0.5], ["Cl", "12d", 0.25, 0, 0.5], ["Cl", "12e", 0.2454, 0, 0]], "relaxed_in": "r²SCAN+rVV10", "starting_structure": "a calculated one from the Alexandria database"}, "values": {"mean_charges_e": {"Cs": 0.9, "Ca": 1.58, "Sn": 1.35, "Cl": -0.77}, "mean_basin_volumes_Å3": {"Cs": 41.5, "Ca": 12.8, "Sn": 20.6, "Cl": 34.9}}, "ground_state": {"method": "r²SCAN+rVV10", "program": "our DFT code", "energy_above_hull_meV_per_atom": 30, "magnetic_order": "none"}, "run_times": {"this_property": ["Our DFT code, r²SCAN+rVV10 single point with Bader charges (20 atoms, 4×4×4 k-mesh): 37 s on 4 vCPUs (Intel Xeon)."]}}